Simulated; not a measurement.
{"formula": "Ba3CeMnS6", "space_group": "R-3c", "property": "refractive index and optical absorption", "method": {"name": "r²SCAN+rVV10 by independent particles, moved to HSE06's gap, without excitons, local fields, phonons or spin–orbit coupling", "program": "dft"}, "notes": ["HSE06 can hold up moments and open a false gap in a compound that is really a metal, as many with one d electron or a mixed valence are.", "Coordinates of k are in the reciprocal axes of the conventional cell.", "The remaining notes are on the crystal's structure and ground state.", "r²SCAN leaves the 4f electron of trivalent Ce at the Fermi level, which can make an insulator a metal. A partly filled 4f shell has several states in r²SCAN, and a calculation can end in one that is up to 0.1 eV per atom above the lowest.", "Beside the open 4f shell of trivalent Ce, Eu or Yb, the gap in r²SCAN+rVV10 usually opens at the 4f levels, and was 4 to 8 times too narrow in our tests on five oxides.", "r²SCAN+rVV10 can choose the wrong magnetic order, or give one to a crystal that really has none."], "caution": "Some of these results are doubtful; see the notes after them.", "structure": {"cell": {"a": 12.027, "c": 13.704}, "sites": [["Ba", "18e", 0.3792, 0, 0.25], ["Ce", "6a", 0, 0, 0.25], ["Mn", "6b", 0, 0, 0], ["S", "36f", 0.0257, 0.1806, 0.3847]], "relaxed_in": "r²SCAN+rVV10", "starting_structure": "a guess, made by putting other elements into another crystal's structure, and relaxing or resizing it with learned potentials"}, "values": {"refractive_index_at_589_nm": null, "onset_of_direct_absorption_at_1_per_μm_eV": null}, "ground_state": {"method": "r²SCAN+rVV10", "program": "dft", "energy_above_hull_meV_per_atom": 0, "magnetic_order": "ferromagnetic", "kind_of_order_is_decided_in_this_method": false}, "notes_on_the_results": {"notes": ["The unshifted direct gap is under 0.15 eV. The dipoles grow as one over that gap, and a shift doesn't shrink them, so the absorption near the edge can be far too high. So none of the figures in these notes is given as a value.", "Optical spectrum by independent particles, in the DFT code with r²SCAN+rVV10, without excitons, local fields, phonons or spin–orbit coupling. Every transition is moved up by 1.01 eV, which makes the least direct gap 1.11 eV, as in HSE06. That is also its band gap, to within 0.02 eV.", "The transition across r²SCAN+rVV10's least direct gap, at the zone-boundary point k = (0.5, 0.5, 0), is forbidden or nearly so: its Kane energy 2|p|²/m is under 0.01 eV. The first one at that point whose mean Kane energy is 1 eV or more lies 2.64 eV higher.", "Averaged over polarisations, absorption reaches 1 per μm (10⁴ cm⁻¹) at 1.15 eV, which is 0.05 eV above the band gap of 1.10 eV, and 10 per μm at 1.28 eV. At 589 nm (2.10 eV) it is 3.8 per μm.", "The polarisations' onsets lie close together: their spread, from where one reaches 1 per μm to where all do, is 0.02 eV.", "Up to 8 eV, the mean ε₂, smoothed by 0.1 eV, has peaks of 4.9 at 1.5 eV, 3.4 at 3.1 eV, 5.7 at 5.6 eV and 9.0 at 7.5 eV.", "With the ions held, the mean permittivity is 6.96 in the static limit, for a long-wave index of 2.64 and a birefringence of 0.598. At 589 nm the mean refractive index is 2.14 (2.34 across c and 1.66 along c), with a birefringence of 0.674. That photon's energy lies above the direct gap, so the index there is the real part of a complex one, and can change fast with the wavelength. The mean index rises by 0.5868 from 656 to 486 nm, for an Abbe number of 1.9, which doesn't count, since the crystal absorbs at or near those wavelengths.", "Sunlight (AM1.5G) offers 44.2 mA/cm² above the band gap of 1.10 eV, of which a film 500 nm thick on a mirror, with no reflection at its front, absorbs 39.7. With only the radiative loss of a perfect absorber with that gap, the film's efficiency would be 29.4%.", "The shift exceeds the gap that it corrects, so the strength of the absorption near the edge is uncertain. In a magnet one shift for all transitions is crude, and those within an ion's own shell, which colour many such crystals, are missing. r²SCAN+rVV10 misplaces the f levels of Ce, so the transitions from or to them are unreliable.", "The remaining notes are on the crystal's structure and ground state.", "The magnetic order is undecided, since the lowest states are too close to rank with confidence."], "on_the_method": {"known_error": "Our tests don't cover a spectrum that fails its checks."}}, "run_times": {"this_property": ["HSE06 single point with band energies (22 atoms, 3×3×3 k-mesh, bands at 3 k-points, spin-polarised): 8.9 min on 16 vCPUs (Intel Xeon).", "r²SCAN+rVV10 single point with independent-particle optics, 2 runs (22 atoms, 160 k-points, spin-polarised): 4.1 min (1 k-point for the optics, 92 empty bands) and 72 min (167 empty bands, k·p interpolation between the k-points) on 16 vCPUs (Intel Xeon).", "Together these used 23 vCPU-hours."]}}